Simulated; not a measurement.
{"material": "RuSb on Ge(110)", "family": "metallic compounds on silicon and germanium", "design": {"semiconductor": "Ge", "face": "(110)", "contact": "RuSb"}, "name": "RuSb on Ge(110)", "semiconductor": "Ge", "semiconductor_face": "(110)", "contact": "RuSb", "contact_structure": "relaxed from COD 9009912", "contact_space_group": "Pnma", "spin": "none, so any magnetic order is left out", "terminating_element": null, "segregated_element": null, "method": "Periodic cells of alternating semiconductor and contact, each with two interfaces and its own orientation of the contact, which takes the strain. The learned potential PET-MAD chose each cell's endings and arrangement. Our DFT code then relaxed all but the semiconductor's middle in r²SCAN (PAW, 480 eV). A barrier joins r²SCAN's Fermi level to the bulk's HSE06 band edges through the electrostatic potential in that middle, with spin–orbit coupling in the valence edge. It and the interface energy are means of the cell's two interfaces. The interface energy is against the bulk semiconductor and the strained contact, whose strain energy is the learned potential's, at the chemical potentials given, which are in the middle of any range that is left free, and against the pure element for any added atoms. That with no reservoir has each cell at the potentials that favour it least, of those that the two crystals allow. A relaxation has settled once its forces are under 0.12 eV/Å and the next step promises under 0.03 eV, or once they are under 0.35 eV/Å and two steps have gained under 0.03 eV.", "check_against_measurements": {"summary": "This method failed its comparison with measurements on such contacts. Against published barriers of 12 compound contacts on Si and Ge, half of them sputtered nitrides and most with one reading, it was 0.30 eV off (root mean square). The difference between two contacts was 0.36 eV off, which is worse than the 0.26 eV of predicting none, and had the right sign in only 7 of 18 pairs that differ by 0.2 eV or more. Three of the nitrides, including the worst miss, had an amorphous layer at the interface, which the calculation lacks, but it fails without them too. SiGe and interface energies are unchecked. So these values are this method's, and aren't known to be a real contact's.", "properties": {}}, "known_limit": "In the comparison with measurements, six of the seven contacts on Ge whose electron barriers were calculated under 0.35 eV measure 0.49 to 0.60 eV. So a low calculated electron barrier on Ge, or a high one for holes, is probably not a real contact's.", "notes": ["every interface is clean and at 0 K; the search lets the outer 3 to 4 Å of each crystal mix, which for a reactive metal can take up most or all of the contact, as that may be only 11 Å thick", "the search is short and can miss the lowest arrangement, and the barriers have no image lowering or band bending", "the k-mesh is shifted to leave out the zone's centre, so states at a band's very edge aren't sampled; a negative barrier means that the Fermi level lies in the band, and its size is rough", "VASP supplied the band edges' small steps from the k-mesh to the true extrema, and the spin–orbit shift"], "caution": "Some of these results are doubtful; see the notes after them.", "electron_barrier_eV": 0.55, "hole_barrier_eV": 0.1, "hse06_band_gap_eV": 0.65, "interface_energy_J_per_m2": 0.44, "interface_energy_with_no_reservoir_J_per_m2": 0.49, "values_are": "means over the cells", "cells_without_a_result": 0, "barrier_standard_error_eV": 0.08, "barrier_standard_error_is": "from the 0.14 eV by which such a contact's cells usually scatter", "chemical_potentials_against_the_elements_eV": {"Ge": 0.0, "Ru": -0.15, "Sb": -0.15}, "cells": [{"contact_face": "(011)", "contact_strains_percent": [5.3, -3.4], "area_angstrom2": 45.6, "formula": "Ge48Ru20Sb16", "electron_barrier_eV": 0.46, "hole_barrier_eV": 0.19, "interface_energy_J_per_m2": 0.15, "k_mesh": [6, 4, 1], "largest_force_eV_per_angstrom": 0.059, "relaxation_settled": true, "thickest_mixed_layer_angstrom": 0.0, "contact_atoms": 36, "contact_atoms_over_3.6_angstrom_from_the_semiconductors": 20, "structure_from_the_learned_potential": {"lattice_angstrom": [[0.0, 5.676, 0.0], [-8.027, 0.0, 0.0], [-4.02, 2.829, 37.556]], "species": ["Sb", "Sb", "Sb", "Sb", "Ru", "Ru", "Ru", "Ru", "Ge", "Ge", "Ge", "Ge", "Ge", "Ge", "Ge", "Ge", "Ge", "Ge", "Ge", "Ge", "Ge", "Ge", "Ge", "Ge", "Ge", "Ge", "Ge", "Ge", "Ge", "Ge", "Ge", "Ge", "Ge", "Ge", "Ge", "Ge", "Ge", "Ge", "Ge", "Ge", "Ge", "Ge", "Ge", "Ge", "Ge", "Ge", "Ge", "Ge", "Ge", "Ge", "Ge", "Ge", "Ge", "Ge", "Ge", "Ge", "Ru", "Ru", "Ru", "Ru", "Sb", "Sb", "Sb", "Sb", "Ru", "Ru", "Ru", "Ru", "Sb", "Sb", "Sb", "Sb", "Ru", "Ru", "Ru", "Ru", "Sb", "Sb", "Sb", "Sb", "Ru", "Ru", "Ru", "Ru"], "cartesian_positions_angstrom": [[-4.012, 2.664, -14.52], [0.001, 2.665, -14.52], [-6.024, 6.098, -13.316], [-2.01, 0.423, -13.318], [0.009, 4.393, -12.458], [-4.029, 1.58, -11.869], [-4.009, 4.392, -12.458], [-0.021, 1.581, -11.868], [-6.02, 3.185, -11.766], [-2.006, 3.19, -11.772], [-3.988, 5.362, -10.233], [0.026, 5.363, -10.234], [-6.01, 1.342, -9.983], [-1.999, 1.342, -9.987], [-4.014, 4.244, -8.032], [-6.022, 2.824, -8.026], [-8.028, 4.245, -8.032], [-2.008, 2.822, -8.027], [-6.02, 1.419, -6.02], [-2.007, 1.419, -6.02], [-4.013, 0.0, -6.02], [0.0, 0.0, -6.02], [-4.013, 4.257, -4.013], [0.0, 4.257, -4.013], [-2.007, 2.838, -4.013], [-6.02, 2.838, -4.013], [-2.007, 1.419, -2.007], [-6.02, 1.419, -2.007], [0.0, 0.0, -2.007], [-4.013, 0.0, -2.007], [0.0, 4.257, 0.0], [-4.013, 4.257, 0.0], [-6.02, 2.838, 0.0], [-2.007, 2.838, 0.0], [-6.02, 1.419, 2.007], [-2.007, 1.419, 2.007], [-4.013, 0.0, 2.007], [0.0, 0.0, 2.007], [-4.013, 4.257, 4.013], [0.0, 4.257, 4.013], [-2.007, 2.838, 4.013], [-6.02, 2.838, 4.013], [-2.007, 1.419, 6.02], [-6.02, 1.419, 6.02], [0.0, 0.0, 6.02], [-4.013, 0.0, 6.02], [-2.005, 2.82, 8.03], [-4.011, 4.242, 8.031], [-6.018, 2.821, 8.028], [-8.024, 4.242, 8.03], [-2.014, 1.333, 9.985], [-6.028, 1.331, 9.981], [-4.024, 5.352, 10.232], [-0.01, 5.351, 10.232], [-2.014, 3.181, 11.771], [-6.028, 3.173, 11.766], [-4.013, 1.571, 11.861], [-8.032, 4.382, 12.456], [-8.033, 1.569, 11.863], [-4.025, 4.383, 12.456], [-2.012, 0.414, 13.316], [-6.023, 6.089, 13.314], [-4.018, 2.657, 14.519], [-8.031, 2.655, 14.519], [-2.011, 4.307, 15.192], [-6.025, 1.469, 15.81], [-6.027, 4.308, 15.194], [-2.014, 1.468, 15.811], [-8.032, 5.465, 16.558], [-4.018, -0.211, 16.557], [-6.027, 3.229, 17.749], [-2.012, 3.229, 17.749], [-4.021, 4.39, 19.071], [-0.004, 1.551, 18.482], [-8.035, 4.391, 19.072], [-4.019, 1.55, 18.481], [-2.011, 6.069, 19.807], [-6.024, 0.393, 19.808], [-8.031, 2.628, 20.997], [-4.018, 2.628, 20.998], [-6.026, 4.305, 21.743], [-2.011, 1.469, 22.361], [-2.013, 4.306, 21.744], [-6.026, 1.468, 22.362]]}, "structure_relaxed_in_r2scan": {"lattice_angstrom": [[0.0, 5.676, 0.0], [-8.027, 0.0, 0.0], [-4.022, 2.831, 37.548]], "species": ["Sb", "Sb", "Sb", "Sb", "Ru", "Ru", "Ru", "Ru", "Ge", "Ge", "Ge", "Ge", "Ge", "Ge", "Ge", "Ge", "Ge", "Ge", "Ge", "Ge", "Ge", "Ge", "Ge", "Ge", "Ge", "Ge", "Ge", "Ge", "Ge", "Ge", "Ge", "Ge", "Ge", "Ge", "Ge", "Ge", "Ge", "Ge", "Ge", "Ge", "Ge", "Ge", "Ge", "Ge", "Ge", "Ge", "Ge", "Ge", "Ge", "Ge", "Ge", "Ge", "Ge", "Ge", "Ge", "Ge", "Ru", "Ru", "Ru", "Ru", "Sb", "Sb", "Sb", "Sb", "Ru", "Ru", "Ru", "Ru", "Sb", "Sb", "Sb", "Sb", "Ru", "Ru", "Ru", "Ru", "Sb", "Sb", "Sb", "Sb", "Ru", "Ru", "Ru", "Ru"], "cartesian_positions_angstrom": [[-4.01, 2.667, -14.522], [0.003, 2.667, -14.522], [-6.02, 6.102, -13.31], [-2.006, 0.426, -13.31], [0.004, 4.392, -12.476], [-4.015, 1.574, -11.827], [-4.011, 4.392, -12.477], [-0.004, 1.574, -11.826], [-6.018, 3.2, -11.757], [-2.004, 3.202, -11.759], [-4.001, 5.329, -10.241], [0.013, 5.329, -10.241], [-6.014, 1.301, -9.989], [-2.001, 1.302, -9.991], [-4.013, 4.232, -8.023], [-6.02, 2.797, -8.044], [-8.027, 4.232, -8.023], [-2.006, 2.797, -8.044], [-6.02, 1.419, -6.02], [-2.007, 1.419, -6.02], [-4.013, 0.0, -6.02], [0.0, 0.0, -6.02], [-4.013, 4.257, -4.013], [0.0, 4.257, -4.013], [-2.007, 2.838, -4.013], [-6.02, 2.838, -4.013], [-2.007, 1.419, -2.007], [-6.02, 1.419, -2.007], [0.0, 0.0, -2.007], [-4.013, 0.0, -2.007], [0.0, 4.257, 0.0], [-4.013, 4.257, 0.0], [-6.02, 2.838, 0.0], [-2.007, 2.838, 0.0], [-6.02, 1.419, 2.007], [-2.007, 1.419, 2.007], [-4.013, 0.0, 2.007], [0.0, 0.0, 2.007], [-4.013, 4.257, 4.013], [0.0, 4.257, 4.013], [-2.007, 2.838, 4.013], [-6.02, 2.838, 4.013], [-2.007, 1.419, 6.02], [-6.02, 1.419, 6.02], [0.0, 0.0, 6.02], [-4.013, 0.0, 6.02], [-2.008, 2.793, 8.048], [-4.015, 4.231, 8.025], [-6.022, 2.794, 8.047], [-8.028, 4.231, 8.025], [-2.011, 1.299, 9.996], [-6.025, 1.297, 9.994], [-4.019, 5.324, 10.247], [-0.005, 5.324, 10.248], [-2.012, 3.194, 11.767], [-6.026, 3.191, 11.765], [-4.016, 1.567, 11.834], [-8.031, 4.385, 12.483], [-8.032, 1.567, 11.835], [-4.02, 4.385, 12.482], [-2.012, 0.419, 13.318], [-6.025, 6.095, 13.318], [-4.019, 2.66, 14.529], [-8.032, 2.659, 14.529], [-2.012, 4.324, 15.22], [-6.025, 1.478, 15.795], [-6.026, 4.324, 15.221], [-2.012, 1.478, 15.795], [-8.033, 5.46, 16.557], [-4.018, -0.217, 16.557], [-6.026, 3.23, 17.743], [-2.012, 3.231, 17.743], [-4.02, 4.375, 19.057], [-0.006, 1.537, 18.5], [-8.032, 4.375, 19.057], [-4.019, 1.537, 18.499], [-2.012, 6.068, 19.814], [-6.026, 0.393, 19.814], [-8.031, 2.622, 20.999], [-4.019, 2.621, 20.999], [-6.025, 4.316, 21.76], [-2.012, 1.487, 22.335], [-2.012, 4.316, 21.761], [-6.026, 1.487, 22.336]]}}, {"contact_face": "(001)", "contact_strains_percent": [5.1, -3.4], "area_angstrom2": 45.6, "formula": "Ge54Ru16Sb14", "electron_barrier_eV": 0.58, "hole_barrier_eV": 0.07, "interface_energy_J_per_m2": 0.49, "rough_electron_barriers_at_the_semiconductors_upper_and_lower_faces_from_the_field_in_its_middle_eV": [0.73, 0.44], "k_mesh": [4, 4, 1], "largest_force_eV_per_angstrom": 0.076, "relaxation_settled": true, "thickest_mixed_layer_angstrom": 0.0, "contact_atoms": 30, "contact_atoms_over_3.6_angstrom_from_the_semiconductors": 16, "structure_from_the_learned_potential": {"lattice_angstrom": [[4.013, 5.676, 0.0], [-4.013, 5.676, 0.0], [2.009, -2.494, 38.957]], "species": ["Ru", "Ru", "Sb", "Sb", "Sb", "Sb", "Ru", "Ru", "Ru", "Ru", "Ge", "Ge", "Ge", "Ge", "Ge", "Ge", "Ge", "Ge", "Ge", "Ge", "Ge", "Ge", "Ge", "Ge", "Ge", "Ge", "Ge", "Ge", "Ge", "Ge", "Ge", "Ge", "Ge", "Ge", "Ge", "Ge", "Ge", "Ge", "Ge", "Ge", "Ge", "Ge", "Ge", "Ge", "Ge", "Ge", "Ge", "Ge", "Ge", "Ge", "Ge", "Ge", "Ge", "Ge", "Ge", "Ge", "Ge", "Ge", "Ge", "Ge", "Ge", "Ge", "Ge", "Ge", "Sb", "Sb", "Ru", "Ru", "Ru", "Ru", "Sb", "Sb", "Sb", "Sb", "Ru", "Ru", "Ru", "Ru", "Sb", "Sb", "Sb", "Sb", "Ru", "Ru"], "cartesian_positions_angstrom": [[2.009, 4.315, -15.196], [-2.004, 4.315, -15.196], [0.004, 8.34, -14.522], [0.004, 2.664, -14.522], [-2.005, 6.096, -13.318], [2.008, 6.096, -13.318], [-0.0, 10.067, -12.459], [-0.0, 4.391, -12.459], [0.002, 7.255, -11.87], [0.002, 1.58, -11.87], [-2.005, 3.186, -11.772], [2.008, 3.186, -11.772], [0.005, 5.361, -10.235], [0.005, 11.037, -10.235], [2.009, 7.018, -9.986], [-2.005, 7.018, -9.986], [-2.006, 8.499, -8.028], [2.007, 8.499, -8.027], [0.001, 4.245, -8.032], [0.001, 9.92, -8.032], [-2.007, 7.095, -6.02], [2.007, 7.095, -6.02], [-4.013, 5.676, -6.02], [0.0, 5.676, -6.02], [0.0, 9.932, -4.013], [0.0, 4.257, -4.013], [-2.007, 8.514, -4.013], [-2.007, 2.838, -4.013], [-2.007, 7.095, -2.007], [2.007, 7.095, -2.007], [-4.013, 5.676, -2.007], [0.0, 5.676, -2.007], [0.0, 9.932, 0.0], [0.0, 4.257, 0.0], [-2.007, 8.514, 0.0], [-2.007, 2.838, 0.0], [-2.007, 7.095, 2.007], [2.007, 7.095, 2.007], [-4.013, 5.676, 2.007], [0.0, 5.676, 2.007], [0.0, 9.932, 4.013], [0.0, 4.257, 4.013], [-2.007, 8.514, 4.013], [-2.007, 2.838, 4.013], [-2.007, 7.095, 6.02], [2.007, 7.095, 6.02], [-4.013, 5.676, 6.02], [0.0, 5.676, 6.02], [2.004, 2.844, 8.018], [-2.008, 2.843, 8.017], [-0.002, 4.273, 8.057], [-0.002, 9.948, 8.057], [-2.008, 7.099, 10.014], [2.005, 7.1, 10.014], [-0.002, 5.667, 10.107], [4.011, 5.668, 10.106], [2.003, 2.86, 11.993], [-2.01, 2.86, 11.994], [-0.003, 9.962, 12.178], [-0.003, 4.286, 12.179], [-2.006, 7.0, 13.865], [2.007, 7.0, 13.865], [0.0, 11.307, 14.346], [-0.0, 5.632, 14.346], [-2.004, 2.937, 15.927], [2.009, 2.937, 15.927], [0.001, 10.249, 16.576], [0.001, 4.574, 16.576], [0.0, 7.483, 17.322], [0.0, 1.808, 17.322], [-2.004, 5.814, 17.883], [2.009, 5.814, 17.883], [0.004, 9.243, 19.179], [0.004, 3.568, 19.179], [2.012, 7.549, 19.886], [-2.001, 7.549, 19.886], [2.01, 4.738, 20.453], [-2.004, 4.738, 20.453], [0.006, 6.421, 21.211], [0.006, 0.745, 21.211], [-2.0, 2.98, 22.39], [2.013, 2.98, 22.39], [0.005, 10.33, 23.145], [0.005, 4.655, 23.145]]}, "structure_relaxed_in_r2scan": {"lattice_angstrom": [[4.013, 5.676, 0.0], [-4.013, 5.676, 0.0], [2.012, -2.523, 38.941]], "species": ["Ru", "Ru", "Sb", "Sb", "Sb", "Sb", "Ru", "Ru", "Ru", "Ru", "Ge", "Ge", "Ge", "Ge", "Ge", "Ge", "Ge", "Ge", "Ge", "Ge", "Ge", "Ge", "Ge", "Ge", "Ge", "Ge", "Ge", "Ge", "Ge", "Ge", "Ge", "Ge", "Ge", "Ge", "Ge", "Ge", "Ge", "Ge", "Ge", "Ge", "Ge", "Ge", "Ge", "Ge", "Ge", "Ge", "Ge", "Ge", "Ge", "Ge", "Ge", "Ge", "Ge", "Ge", "Ge", "Ge", "Ge", "Ge", "Ge", "Ge", "Ge", "Ge", "Ge", "Ge", "Sb", "Sb", "Ru", "Ru", "Ru", "Ru", "Sb", "Sb", "Sb", "Sb", "Ru", "Ru", "Ru", "Ru", "Sb", "Sb", "Sb", "Sb", "Ru", "Ru"], "cartesian_positions_angstrom": [[2.006, 4.339, -15.26], [-2.008, 4.339, -15.26], [-0.001, 8.34, -14.511], [-0.001, 2.664, -14.511], [-2.008, 6.086, -13.33], [2.005, 6.086, -13.33], [-0.004, 10.053, -12.442], [-0.004, 4.377, -12.442], [-0.001, 7.235, -11.875], [-0.001, 1.56, -11.875], [-2.009, 3.15, -11.719], [2.005, 3.15, -11.719], [0.001, 5.358, -10.225], [0.001, 11.033, -10.225], [2.006, 6.988, -9.95], [-2.007, 6.988, -9.95], [-2.008, 8.501, -8.016], [2.005, 8.501, -8.016], [-0.001, 4.243, -8.017], [-0.002, 9.918, -8.017], [-2.007, 7.095, -6.02], [2.007, 7.095, -6.02], [-4.013, 5.676, -6.02], [0.0, 5.676, -6.02], [0.0, 9.932, -4.013], [0.0, 4.257, -4.013], [-2.007, 8.514, -4.013], [-2.007, 2.838, -4.013], [-2.007, 7.095, -2.007], [2.007, 7.095, -2.007], [-4.013, 5.676, -2.007], [0.0, 5.676, -2.007], [0.0, 9.932, 0.0], [0.0, 4.257, 0.0], [-2.007, 8.514, 0.0], [-2.007, 2.838, 0.0], [-2.007, 7.095, 2.007], [2.007, 7.095, 2.007], [-4.013, 5.676, 2.007], [0.0, 5.676, 2.007], [0.0, 9.932, 4.013], [0.0, 4.257, 4.013], [-2.007, 8.514, 4.013], [-2.007, 2.838, 4.013], [-2.007, 7.095, 6.02], [2.007, 7.095, 6.02], [-4.013, 5.676, 6.02], [0.0, 5.676, 6.02], [2.007, 2.847, 8.006], [-2.006, 2.847, 8.006], [0.0, 4.278, 8.059], [0.0, 9.954, 8.059], [-2.006, 7.117, 10.0], [2.007, 7.117, 10.0], [0.001, 5.691, 10.098], [4.014, 5.691, 10.098], [2.008, 2.889, 11.959], [-2.006, 2.889, 11.959], [0.001, 9.978, 12.154], [0.001, 4.302, 12.154], [-2.005, 7.011, 13.837], [2.009, 7.011, 13.837], [0.002, 11.316, 14.323], [0.002, 5.641, 14.323], [-2.004, 2.949, 15.921], [2.01, 2.949, 15.921], [0.003, 10.242, 16.57], [0.003, 4.567, 16.57], [0.003, 7.489, 17.287], [0.003, 1.813, 17.287], [-2.003, 5.818, 17.876], [2.01, 5.819, 17.876], [0.004, 9.19, 19.182], [0.004, 3.515, 19.182], [2.01, 7.518, 19.858], [-2.003, 7.518, 19.858], [2.011, 4.704, 20.422], [-2.002, 4.704, 20.422], [0.004, 6.378, 21.194], [0.004, 0.703, 21.194], [-2.002, 2.965, 22.372], [2.011, 2.965, 22.372], [0.005, 10.324, 23.135], [0.005, 4.648, 23.135]]}}, {"contact_face": "(001)", "contact_strains_percent": [5.1, -3.4], "area_angstrom2": 68.3, "formula": "Ge74Ru28Sb29", "electron_barrier_eV": 0.62, "hole_barrier_eV": 0.03, "interface_energy_J_per_m2": 0.66, "k_mesh": [4, 4, 1], "largest_force_eV_per_angstrom": 0.078, "relaxation_settled": true, "thickest_mixed_layer_angstrom": 0.0, "contact_atoms": 57, "contact_atoms_over_3.6_angstrom_from_the_semiconductors": 37, "structure_from_the_learned_potential": {"lattice_angstrom": [[4.013, 5.676, 0.0], [-8.027, 5.676, 0.0], [-4.86, 1.67, 40.956]], "species": ["Sb", "Sb", "Sb", "Sb", "Sb", "Sb", "Ru", "Ru", "Ru", "Ru", "Ru", "Sb", "Sb", "Sb", "Ge", "Ge", "Ge", "Ge", "Ge", "Ge", "Ge", "Ge", "Ge", "Ge", "Ge", "Ge", "Ge", "Ge", "Ge", "Ge", "Ge", "Ge", "Ge", "Ge", "Ge", "Ge", "Ge", "Ge", "Ge", "Ge", "Ge", "Ge", "Ge", "Ge", "Ge", "Ge", "Ge", "Ge", "Ge", "Ge", "Ge", "Ge", "Ge", "Ge", "Ge", "Ge", "Ge", "Ge", "Ge", "Ge", "Ge", "Ge", "Ge", "Ge", "Ge", "Ge", "Ge", "Ge", "Ge", "Ge", "Ge", "Ge", "Ge", "Ge", "Ge", "Ge", "Ge", "Ge", "Ge", "Ge", "Ge", "Ge", "Ge", "Ge", "Ge", "Ge", "Ge", "Ge", "Sb", "Sb", "Ru", "Ru", "Ru", "Ru", "Ru", "Sb", "Sb", "Sb", "Sb", "Sb", "Sb", "Ru", "Ru", "Ru", "Ru", "Ru", "Ru", "Sb", "Sb", "Sb", "Sb", "Sb", "Sb", "Ru", "Ru", "Ru", "Ru", "Ru", "Ru", "Sb", "Sb", "Sb", "Sb", "Sb", "Sb", "Ru", "Ru", "Ru", "Ru", "Ru", "Ru"], "cartesian_positions_angstrom": [[-1.954, 5.042, -16.349], [-3.268, 8.865, -16.275], [-0.728, 1.209, -16.277], [1.878, 4.258, -15.175], [-4.81, 6.19, -15.104], [0.286, 8.118, -15.089], [-0.494, 5.609, -14.31], [0.961, 1.616, -14.252], [-1.702, 9.662, -14.037], [-4.342, 8.454, -13.841], [2.078, 6.62, -13.737], [-0.81, 3.293, -13.334], [-2.192, 7.205, -13.058], [-3.833, 10.876, -12.834], [1.906, 2.728, -12.186], [0.879, 5.126, -12.157], [-4.409, 4.106, -12.078], [-2.666, 2.397, -11.793], [-2.021, 7.03, -10.269], [-4.091, 5.637, -10.122], [-7.998, 5.709, -10.11], [-6.034, 7.159, -10.054], [0.012, 5.694, -9.93], [-1.989, 1.403, -9.73], [-2.021, 8.437, -8.145], [-3.973, 9.94, -8.087], [-4.073, 4.272, -8.056], [-5.984, 8.52, -8.027], [0.022, 4.231, -7.994], [-2.024, 2.935, -7.902], [-2.007, 7.095, -6.02], [-6.02, 7.095, -6.02], [2.007, 7.095, -6.02], [-4.013, 5.676, -6.02], [-8.027, 5.676, -6.02], [0.0, 5.676, -6.02], [-4.013, 4.257, -4.013], [-4.013, 9.932, -4.013], [0.0, 4.257, -4.013], [-2.007, 8.514, -4.013], [-6.02, 8.514, -4.013], [-2.007, 2.838, -4.013], [-2.007, 7.095, -2.007], [-6.02, 7.095, -2.007], [2.007, 7.095, -2.007], [-4.013, 5.676, -2.007], [-8.027, 5.676, -2.007], [0.0, 5.676, -2.007], [-4.013, 4.257, 0.0], [-4.013, 9.932, 0.0], [0.0, 4.257, 0.0], [-2.007, 8.514, 0.0], [-6.02, 8.514, 0.0], [-2.007, 2.838, 0.0], [-2.007, 7.095, 2.007], [-6.02, 7.095, 2.007], [2.007, 7.095, 2.007], [-4.013, 5.676, 2.007], [-8.027, 5.676, 2.007], [0.0, 5.676, 2.007], [-4.013, 4.257, 4.013], [-4.013, 9.932, 4.013], [0.0, 4.257, 4.013], [-2.007, 8.514, 4.013], [-6.02, 8.514, 4.013], [-2.007, 2.838, 4.013], [-2.007, 7.095, 6.02], [-6.02, 7.095, 6.02], [2.007, 7.095, 6.02], [-4.013, 5.676, 6.02], [-8.027, 5.676, 6.02], [0.0, 5.676, 6.02], [-4.046, 9.864, 7.987], [-1.981, 8.552, 8.027], [-0.031, 4.285, 8.028], [1.951, 2.811, 8.03], [-3.968, 4.273, 8.065], [-1.991, 2.822, 8.062], [-6.065, 6.904, 9.912], [-0.069, 5.784, 9.968], [-3.902, 5.762, 10.041], [-4.062, 11.138, 10.052], [2.042, 7.04, 10.056], [-2.005, 7.32, 10.15], [0.079, 4.366, 11.932], [1.247, 2.173, 12.022], [-4.262, 10.245, 12.423], [-2.315, 8.359, 12.556], [-3.416, 5.625, 12.722], [-2.092, 2.032, 12.695], [-4.73, 7.915, 13.377], [1.687, 5.178, 13.602], [-4.249, 3.341, 13.637], [0.178, 0.871, 13.877], [-1.361, 4.349, 13.912], [-0.394, 6.674, 14.801], [-5.856, 5.078, 14.82], [1.074, 3.092, 14.967], [-4.039, 7.714, 15.959], [-2.996, 3.783, 15.983], [2.549, 5.791, 16.043], [-0.692, 2.562, 16.767], [-2.001, 6.152, 16.785], [-3.333, 10.123, 16.884], [0.669, 7.187, 17.317], [-4.717, 5.413, 17.263], [2.093, 3.456, 17.387], [-0.162, 4.769, 18.133], [-1.545, 8.54, 18.07], [-6.903, 6.761, 18.131], [-1.699, 2.161, 19.283], [-3.041, 5.908, 19.284], [-4.342, 9.713, 19.387], [1.45, 5.389, 20.073], [-3.934, 3.483, 20.041], [-5.243, 7.256, 20.091], [-1.24, 4.434, 20.622], [-2.56, 8.188, 20.614], [0.096, 0.678, 20.632], [-0.317, 6.881, 21.386], [-5.715, 4.967, 21.403], [0.99, 3.106, 21.361], [2.457, 5.775, 22.584], [-2.872, 3.846, 22.558], [-4.192, 7.602, 22.574], [-0.612, 2.531, 23.405], [-1.966, 6.27, 23.321], [-3.356, 10.111, 23.417], [0.687, 7.288, 23.938], [-4.651, 5.299, 23.912], [2.043, 3.422, 23.827]]}, "structure_relaxed_in_r2scan": {"lattice_angstrom": [[4.013, 5.676, 0.0], [-8.027, 5.676, 0.0], [-4.874, 1.63, 40.902]], "species": ["Sb", "Sb", "Sb", "Sb", "Sb", "Sb", "Ru", "Ru", "Ru", "Ru", "Ru", "Sb", "Sb", "Sb", "Ge", "Ge", "Ge", "Ge", "Ge", "Ge", "Ge", "Ge", "Ge", "Ge", "Ge", "Ge", "Ge", "Ge", "Ge", "Ge", "Ge", "Ge", "Ge", "Ge", "Ge", "Ge", "Ge", "Ge", "Ge", "Ge", "Ge", "Ge", "Ge", "Ge", "Ge", "Ge", "Ge", "Ge", "Ge", "Ge", "Ge", "Ge", "Ge", "Ge", "Ge", "Ge", "Ge", "Ge", "Ge", "Ge", "Ge", "Ge", "Ge", "Ge", "Ge", "Ge", "Ge", "Ge", "Ge", "Ge", "Ge", "Ge", "Ge", "Ge", "Ge", "Ge", "Ge", "Ge", "Ge", "Ge", "Ge", "Ge", "Ge", "Ge", "Ge", "Ge", "Ge", "Ge", "Sb", "Sb", "Ru", "Ru", "Ru", "Ru", "Ru", "Sb", "Sb", "Sb", "Sb", "Sb", "Sb", "Ru", "Ru", "Ru", "Ru", "Ru", "Ru", "Sb", "Sb", "Sb", "Sb", "Sb", "Sb", "Ru", "Ru", "Ru", "Ru", "Ru", "Ru", "Sb", "Sb", "Sb", "Sb", "Sb", "Sb", "Ru", "Ru", "Ru", "Ru", "Ru", "Ru"], "cartesian_positions_angstrom": [[-1.972, 5.061, -16.324], [-3.283, 8.888, -16.266], [-0.698, 1.232, -16.267], [1.892, 4.262, -15.172], [-4.805, 6.192, -15.059], [0.302, 8.129, -15.073], [-0.496, 5.638, -14.308], [0.971, 1.606, -14.21], [-1.697, 9.645, -14.057], [-4.348, 8.467, -13.821], [2.105, 6.62, -13.738], [-0.832, 3.306, -13.369], [-2.189, 7.219, -12.996], [-3.83, 10.878, -12.78], [1.883, 2.747, -12.166], [0.864, 5.142, -12.148], [-4.415, 4.075, -12.075], [-2.624, 2.404, -11.767], [-2.009, 7.046, -10.213], [-4.086, 5.636, -10.107], [-7.982, 5.721, -10.076], [-6.02, 7.179, -10.03], [0.006, 5.684, -9.918], [-1.996, 1.383, -9.704], [-2.028, 8.457, -8.105], [-3.981, 9.939, -8.068], [-4.07, 4.266, -8.047], [-5.989, 8.528, -8.005], [0.022, 4.231, -7.981], [-2.019, 2.932, -7.894], [-2.007, 7.095, -6.02], [-6.02, 7.095, -6.02], [2.007, 7.095, -6.02], [-4.013, 5.676, -6.02], [-8.027, 5.676, -6.02], [0.0, 5.676, -6.02], [-4.013, 4.257, -4.013], [-4.013, 9.932, -4.013], [0.0, 4.257, -4.013], [-2.007, 8.514, -4.013], [-6.02, 8.514, -4.013], [-2.007, 2.838, -4.013], [-2.007, 7.095, -2.007], [-6.02, 7.095, -2.007], [2.007, 7.095, -2.007], [-4.013, 5.676, -2.007], [-8.027, 5.676, -2.007], [0.0, 5.676, -2.007], [-4.013, 4.257, 0.0], [-4.013, 9.932, 0.0], [0.0, 4.257, 0.0], [-2.007, 8.514, 0.0], [-6.02, 8.514, 0.0], [-2.007, 2.838, 0.0], [-2.007, 7.095, 2.007], [-6.02, 7.095, 2.007], [2.007, 7.095, 2.007], [-4.013, 5.676, 2.007], [-8.027, 5.676, 2.007], [0.0, 5.676, 2.007], [-4.013, 4.257, 4.013], [-4.013, 9.932, 4.013], [0.0, 4.257, 4.013], [-2.007, 8.514, 4.013], [-6.02, 8.514, 4.013], [-2.007, 2.838, 4.013], [-2.007, 7.095, 6.02], [-6.02, 7.095, 6.02], [2.007, 7.095, 6.02], [-4.013, 5.676, 6.02], [-8.027, 5.676, 6.02], [0.0, 5.676, 6.02], [-4.028, 9.885, 7.987], [-1.967, 8.576, 8.005], [-0.014, 4.281, 8.014], [1.973, 2.82, 8.031], [-3.953, 4.281, 8.052], [-1.98, 2.825, 8.053], [-6.029, 6.952, 9.945], [-0.051, 5.798, 9.947], [-3.886, 5.773, 10.033], [-4.025, 11.159, 10.058], [2.073, 7.056, 10.068], [-1.99, 7.326, 10.104], [-0.022, 4.377, 11.904], [1.212, 2.243, 12.053], [-4.206, 10.252, 12.386], [-2.257, 8.315, 12.525], [-3.414, 5.574, 12.69], [-2.058, 1.964, 12.724], [-4.706, 7.913, 13.335], [1.721, 5.017, 13.526], [-4.221, 3.31, 13.656], [0.184, 0.808, 13.899], [-1.403, 4.334, 13.928], [-0.384, 6.622, 14.767], [-5.82, 5.062, 14.813], [1.04, 3.029, 14.961], [-4.063, 7.695, 15.924], [-2.99, 3.792, 16.01], [2.496, 5.759, 15.989], [-0.702, 2.518, 16.774], [-1.997, 6.15, 16.766], [-3.357, 10.119, 16.806], [0.67, 7.186, 17.272], [-4.715, 5.428, 17.246], [2.068, 3.425, 17.347], [-0.18, 4.759, 18.111], [-1.57, 8.544, 18.05], [-6.91, 6.725, 18.115], [-1.732, 2.126, 19.268], [-3.064, 5.902, 19.258], [-4.361, 9.673, 19.327], [1.426, 5.338, 20.055], [-3.962, 3.472, 20.022], [-5.292, 7.232, 20.09], [-1.271, 4.409, 20.578], [-2.601, 8.171, 20.582], [0.064, 0.626, 20.584], [-0.331, 6.866, 21.345], [-5.737, 4.941, 21.37], [0.944, 3.067, 21.346], [2.447, 5.729, 22.549], [-2.889, 3.838, 22.53], [-4.194, 7.599, 22.551], [-0.64, 2.535, 23.388], [-1.955, 6.257, 23.275], [-3.34, 10.081, 23.392], [0.706, 7.269, 23.909], [-4.663, 5.312, 23.855], [2.045, 3.387, 23.812]]}}], "notes_on_the_results": {"notes": ["at hole barriers under 0.02 eV the Fermi level is inside r²SCAN's own valence band, whose holes may hold the barrier up", "the search could add or remove atoms at the chemical potentials given, as if from a reservoir, and the interface energy includes what that gained; had the two crystals been their only source, with pure elements left over, the same cells would give 0.49 J/m², or less if those elements reacted in turn"]}, "run_times": ["structure search with the learned potential PET-MAD, 3 runs (84 to 131 atoms): 488 to 936 s each on 16 vCPUs (AMD EPYC).", "r²SCAN relaxation in our DFT code, 3 runs (84 to 131 atoms): 54 to 191 s each on 16 vCPUs (AMD EPYC).", "r²SCAN single point in our DFT code (84 atoms): 340 s on 16 vCPUs (AMD EPYC).", "r²SCAN single point in our DFT code, 2 runs (84 to 131 atoms): 61 to 228 s each on 16 vCPUs (AMD EPYC)."]}